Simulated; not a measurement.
{"formula": "TlPuVO6", "space_group": "C2", "property": "refractive index and optical absorption", "method": {"name": "r²SCAN by independent particles, moved to HSE06's gap, without excitons, local fields, phonons or spin–orbit coupling", "program": "dft", "known_error": "We have no test on magnets, and in our tests on 54 other crystals with direct gaps over 1.2 eV, it missed the refractive index measured below the gap by 3% on average."}, "notes": ["In a magnet one shift for all transitions is crude, and those within an ion's own shell, which colour many such crystals, are missing. With Tl and Pu, spin–orbit coupling could lower the edge by anything from almost nothing to about 1.2 eV, and no value from this spectrum is corrected for that. If p, d or f levels of Tl and Pu form a band edge, spin–orbit coupling mixes them, which can brighten a weak or forbidden transition, though not one that parity forbids, and can shrink the spread between polarisations. r²SCAN misplaces the f levels of Pu, so the transitions from or to them are unreliable.", "Spin–orbit coupling, which is left out, splits a partly filled f shell, and may change the gap and this spectrum markedly.", "The onsets share the error of HSE06's gap. We have no test on such magnets, and in our tests on four magnetic dioxides of actinides HSE06 missed the measured gap by 0.3 eV on average.", "Coordinates of k are in the reciprocal axes of the conventional cell.", "The remaining notes are on the crystal's structure and ground state.", "A partly filled 5f shell has several states in r²SCAN, and a calculation can end in one that is up to 0.1 eV per atom above the lowest, with another gap and another ranking of the magnetic orders.", "r²SCAN puts the filled 5f levels of plutonium too high and the empty ones too low, so the real gap may be much wider than r²SCAN's, as it was by 1.5 to 2 eV in our tests of three dioxides.", "r²SCAN can choose the wrong magnetic order, or give one to a crystal that really has none."], "caution": "The crystal's structure or ground state is in some doubt; see the notes after the results.", "structure": {"cell": {"a": 5.014, "b": 11.19, "c": 5.894, "beta": 95.98}, "sites": [["Tl", "2a", 0, 0, 0], ["Pu", "2b", 0, 0.7162, 0.5], ["V", "2b", 0, 0.4383, 0.5], ["O", "4c", 0.1413, 0.5387, 0.3325], ["O", "4c", 0.2486, 0.7175, 0.7338], ["O", "4c", 0.248, 0.8565, 0.3473]], "relaxed_in": "r²SCAN", "starting_structure": "a calculated one from the Alexandria database"}, "values": {"refractive_index_at_long_wavelengths": 2.0, "electronic_permittivity": 4.0, "refractive_index_at_589_nm": 2.08, "refractive_index_at_589_nm_by_polarisation": {"at 31° from c": 1.96, "along b": 2.14, "at 37° from a": 2.14}, "birefringence_at_long_wavelengths": 0.185, "birefringence_at_589_nm": 0.178, "abbe_number": null, "onset_of_direct_absorption_at_1_per_μm_eV": 2.81, "onset_above_band_gap_eV": 0.12, "onset_of_direct_absorption_at_10_per_μm_eV": 3.81, "direct_absorption_at_589_nm_per_μm": 0, "efficiency_of_an_ideal_solar_cell_0.5_μm_thick_by_direct_absorption_percent": 6.4}, "ground_state": {"method": "r²SCAN", "program": "dft", "energy_above_hull_meV_per_atom": 38, "magnetic_order": "ferromagnetic", "kind_of_order_is_decided_in_this_method": false}, "notes_on_the_results": {"notes": ["Every transition is moved up by 1.28 eV, which makes the least direct gap 2.74 eV, as in HSE06. The band gap in HSE06 is 2.69 eV, and without phonons nothing is absorbed between the two.", "The transition across r²SCAN's least direct gap, at the zone-boundary point k = (0, 1, 0), is forbidden or nearly so: its Kane energy 2|p|²/m is under 0.01 eV. No transition at that point up to 3.0 eV higher has a mean Kane energy of 1 eV.", "Some polarisation reaches 1 per μm at 2.80 eV, and at 3.03 eV all of them do, a spread of 0.23 eV. The first polarisation lies at 28° from a and the last at 42° from c, 82° apart.", "Up to 10 eV, the mean ε₂, smoothed by 0.1 eV, has peaks of 1.8 at 4.4 eV, 2.7 at 5.3 eV, 5.2 at 7.7 eV and 5.3 at 8.7 eV.", "The mean index rises by 0.0825 from 656 to 486 nm, for an Abbe number of 13.1, which doesn't count, since the crystal absorbs at or near those wavelengths.", "Sunlight (AM1.5G) offers 4.1 mA/cm² above the band gap of 2.69 eV, of which a film 500 nm thick on a mirror, with no reflection at its front, absorbs 2.9. With only the radiative loss of a perfect absorber with that gap, a film's efficiency would be 6.4%.", "The remaining notes are on the crystal's structure and ground state.", "The ground state's moments on plutonium are the spins alone, without the orbital moments that spin–orbit coupling brings. The real moments on plutonium, and their order, may be quite different, or they may vanish.", "The magnetic order is undecided, since the lowest states are too close to rank with confidence."]}, "run_times": {"this_property": ["HSE06 single point with band energies, 2 runs (9 atoms, 45 k-points, bands at 7 k-points, spin-polarised): 2.9 to 3.3 min each on 16 vCPUs (Intel Xeon).", "PBEsol+U single point, 2 runs (9 atoms, 3×3×3 k-mesh, spin-polarised): 14 to 19 s each on 4 vCPUs (Intel Xeon).", "PBEsol+U search for the lowest filling of the orbitals (9 atoms, 3×3×3 k-mesh, spin-polarised, light settings): 2.2 min on 4 vCPUs (Intel Xeon).", "r²SCAN single point with independent-particle optics, 2 runs (9 atoms, 240 k-points, spin-polarised): 30 s (1 k-point for the optics, 30 empty bands) and 3.9 min (50 empty bands, k·p interpolation between the k-points) on 16 vCPUs.", "Together these used 3.0 vCPU-hours."]}}